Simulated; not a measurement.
{"formula": "Y5Mo2O12", "space_group": "C2/m", "property": "core-level shift in X-ray photoemission", "of": {"line": "Y 3d", "reference": "yttrium, in space group 194"}, "method": {"name": "r²SCAN without a U or spin–orbit coupling, with a core electron taken out of one atom in a supercell of 76 atoms, and the valence electrons relaxed (ΔSCF). Our own script subtracts the reference crystal's result", "program": "VASP 6.6.1, with our DFT code and pydefect 0.10.1 for a charged supercell's images", "known_error": "Our only tests on magnets were ten lines of Fe, Co, Ni, NiO, Co₃Sn₂S₂, CuBi₂O₄ and VN (to which r²SCAN gives moments), of which divalent Cu's lay 1.5 eV below the measured one, and the others from 0.7 below to 0.4 above, while in ionic oxides without moments most lines were about 1 eV too high."}, "notes": ["The hole leaves the supercell charged. The screening part includes a correction of +0.45 eV for its periodic images, with the electrons' permittivity of 4.2 to 5.2 that our DFT code gives in PBEsol+U.", "Counted from the valence band's top, as the known error's measurements of such crystals are too, a shift tells as much of that top as of the atom's charge. Counted from the Fermi level, as most spectra are, the line would lie higher by up to that top's real distance from the conduction band. The top is r²SCAN's, whose error differs between kinds of state, so a small shift between two crystals with unlike tops may be the functional's.", "The sites of Y are numbered as the structure lists them, and a value without a site is the mean over its atoms.", "A positive shift is a higher binding energy than the reference's. The initial-state part is from the level's depth in the ground state, and the screening part is positive where the hole is screened less well than in the reference. Satellites, vibrations and surfaces are left out.", "The level's depth is from the crystal's own cell, and the screening part from two runs of the supercell with the same settings, with the hole and without. There the hole's atom is a species of its own, and the others may have softer PAW files.", "The reference was calculated at its measured structure.", "The remaining notes are on the crystal's structure and ground state.", "r²SCAN+U can choose the wrong magnetic order, or give one to a crystal that really has none."], "caution": "The crystal's structure or ground state is in some doubt; see the notes after the results.", "values": {"binding_energy_from_the_valence_band_top_eV": 156.94, "binding_energy_shift_eV": 1.14, "initial_state_part_eV": -1.13, "screening_part_eV": 2.28, "binding_energy_from_the_valence_band_top_by_site_eV": {"Y1": 156.94, "Y2": 156.82, "Y3": 157.07}, "binding_energy_shift_by_site_eV": {"Y1": 1.14, "Y2": 1.02, "Y3": 1.27}, "initial_state_part_by_site_eV": {"Y1": -1.21, "Y2": -1.25, "Y3": -0.98}, "screening_part_by_site_eV": {"Y1": 2.35, "Y2": 2.26, "Y3": 2.26}, "counted_from": "the valence band's top", "reference_counted_from": "the Fermi level"}, "structure": {"cell": {"a": 12.273, "b": 5.713, "c": 7.51, "beta": 108.03}, "sites": [["Y", "2a", 0, 0, 0], ["Y", "4i", 0.3056, 0, 0.1397], ["Y", "4i", 0.3148, 0, 0.6776], ["Mo", "4h", 0, 0.2171, 0.5], ["O", "4i", 0.0004, 0, 0.2953], ["O", "4i", 0.4993, 0, 0.3188], ["O", "8j", 0.1549, 0.2521, 0.0752], ["O", "8j", 0.1632, 0.2552, 0.5823]], "relaxed_in": "r²SCAN+U (U = 2.7 eV on Mo)", "starting_structure": "a measured one from the Crystallography Open Database"}, "ground_state": {"method": "r²SCAN+U", "program": "our DFT code", "energy_above_hull_meV_per_atom": 0, "magnetic_order": "ferromagnetic", "kind_of_order_is_decided_in_this_method": false}, "notes_on_the_results": {"notes": ["The spins were started in the crystal's ferromagnetic order, but without its U. The reference, yttrium, is calculated with no moments allowed, so any shift includes what the moments themselves do. With the hole, the moments of other atoms changed markedly, which they may have no time to do in photoemission, so the energy may be too low.", "The remaining notes are on the crystal's structure and ground state.", "The magnetic order is undecided, since the lowest states are too close to rank with confidence.", "The gap depends on the order: in r²SCAN+U and on the same k-points, another state, with opposed spins and no net moment, has a gap that is 0.05 eV wider.", "Where a spin is spread over several atoms, as here, the gap in r²SCAN+U was mostly from a tenth to nearly all of HSE06's in our tests."]}, "run_times": {"this_property": ["Our DFT code, PBEsol+U DFPT permittivity and Born charges with their ground state (19 atoms, 135 k-points, 240-point k-mesh for the field's response in a reduced basis, spin-polarised): 5.2 min on 16 vCPUs (AMD EPYC).", "pydefect, image-charge correction: 2 s on 4 vCPUs (Intel Xeon).", "Its runs, timed or not, include those on its reference."]}}